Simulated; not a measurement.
{"formula": "Ag2HgGeTeS3", "space_group": "Cm", "property": "piezoelectric response", "method": {"name": "r²SCAN+rVV10, from the Berry phases and stresses of strained cells, the Born charges and the vibrations at Γ, at 0 K, with the response to a field in r²SCAN", "program": "dft", "known_error": "In our tests of r²SCAN on three crystals like wurtzite, d₃₃ was 2 to 20% from the measured one, and a soft crystal's coefficients, or those whose electrons' and atoms' parts largely cancel, can be much further off."}, "notes": ["The coefficients are the independent ones of one domain, in Voigt's notation, with x along a and y in the plane of a and b. e is for a held strain, and d for a free crystal.", "The values leave out spin–orbit coupling.", "The remaining notes are on the crystal's structure and ground state.", "r²SCAN+rVV10 puts Cu's and Ag's filled d levels too high, so such a compound's gap is typically 0.6 to 1.1 eV too narrow, and can close."], "caution": "Some of these results are doubtful; see the notes after them.", "values": {"largest_longitudinal_e_C_per_m2": 0.45, "largest_longitudinal_d_pC_per_N": 10.6, "largest_shear_d_pC_per_N": 25.8, "size_of_hydrostatic_d_pC_per_N": 5.1, "largest_longitudinal_g_mV_m_per_N": 81.4, "largest_thickness_coupling_k2_percent": 1.9, "largest_shear_thickness_coupling_k2_percent": 7.4, "largest_clamped_film_e31f_C_per_m2": 0.59, "largest_harvesting_figure_GPa": 2.4, "e_C_per_m2": {"e11": -0.02, "e12": 0.37, "e13": 0.27, "e15": 0.32, "e24": -0.52, "e26": 0.04, "e31": 0.27, "e32": 0.02, "e33": 0.12, "e35": -0.01}, "d_pC_per_N": {"d11": -4.0, "d12": 3.6, "d13": 4.9, "d15": 18.6, "d24": -25.6, "d26": 3.4, "d31": 3.4, "d32": -1.1, "d33": 0.1, "d35": -0.6}, "elastic_constants_GPa": {"C11": 87.3, "C12": 28.0, "C13": 45.5, "C22": 69.3, "C23": 39.0, "C33": 61.6, "C44": 20.2, "C55": 17.0, "C66": 8.0, "C15": 0.5, "C25": 2.3, "C35": 0.7, "C46": -0.7}}, "structure": {"cell": {"a": 8.299, "b": 7.956, "c": 7.139, "beta": 124.1}, "sites": [["Ag", "4b", 0, 0.1998, 0], ["Hg", "2a", 0.4423, 0, 0.477], ["Ge", "2a", 0.9406, 0, 0.4612], ["Te", "2a", 0.3139, 0, 0.7557], ["S", "2a", 0.8216, 0, 0.6726], ["S", "4b", 0.3535, 0.2756, 0.2332]], "relaxed_in": "r²SCAN+rVV10", "starting_structure": "a calculated one from the Open Quantum Materials Database"}, "ground_state": {"method": "r²SCAN+rVV10", "program": "dft", "energy_above_hull_meV_per_atom": 41, "magnetic_order": "none"}, "notes_on_the_results": {"notes": ["The longitudinal e is largest in size along (x, y, z) = (0.74, 0.00, 0.67), at +0.45 C/m². Of that, −0.64 comes from the electrons with the atoms held, and +1.09 from the atoms' shifts.", "A plate's most nearly longitudinal thickness vibration has a coupling k² of up to 1.9%, with the plate's normal along (x, y, z) = (0.69, 0.00, 0.73). Along it, the static permittivity with the cell held is 14.5, and the stiffness against stretching is 77 GPa. A shear thickness vibration's k² is up to 7.4%, with the normal along b. Its motion is along (x, y, z) = (−0.06, 0.00, 1.00), with an e of 0.52 C/m² in size and a stiffness at zero field of 20.2 GPa. The static permittivity along that normal is 18.8.", "In a film that its substrate holds in the plane, the transverse coefficient e₃₁,f, which is the charge on its faces for a stretch in the plane, is up to 0.59 C/m² in size, with the film's normal along (x, y, z) = (0.00, 0.78, 0.62). With that normal, e₃₁,f is +0.59 C/m² for a stretch along (x, y, z) = (−0.14, −0.62, 0.78), against +0.37 for one across that. Of the +0.59, −0.73 comes from the electrons with the atoms held, and +1.32 from the atoms' shifts. The harvesting figure e₃₁,f²/ε is up to 2.4 GPa, with the normal along (x, y, z) = (0.00, 0.77, 0.64), where the film's relative permittivity is 16.3.", "In size, the largest longitudinal d is 10.6 pC/N, along (x, y, z) = (−0.11, 0.82, 0.57). The largest voltage coefficient g of a plate with electrodes on its faces, which is d over the free crystal's permittivity, both along its normal, is 81.4 mV m/N, along (x, y, z) = (−0.86, 0.00, 0.51). The largest shear coefficient of any cut is 25.8 pC/N in size, with the field along b, and the shear in a plane that contains the field. The hydrostatic coefficient, which is the polarisation that an equal pressure on all sides gives, is 5.1 pC/N in size.", "The lowest vibration at Γ, at 15 cm⁻¹, is too near zero to tell whether the crystal would distort."]}, "run_times": {"this_property": ["r²SCAN+rVV10 finite-difference Γ-point phonons with their ground state, 2 runs (8 atoms): 2.8 min (200 k-points) and 9.2 min (768 k-points) on 16 vCPUs (AMD EPYC).", "r²SCAN DFPT permittivity and Born charges with their ground state (8 atoms, 200 k-points, further k-points of its own for the field's response): 1.9 min on 16 vCPUs (AMD EPYC).", "r²SCAN+rVV10 single point with Berry-phase polarisation, 9 runs (8 atoms, 8×8×8 k-mesh): 42 to 77 s each on 16 vCPUs (AMD EPYC), summing to 9.1 min.", "Together these used 6.1 vCPU-hours."]}}